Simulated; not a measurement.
{"material": "amorphous SrO on Ga₂AsSb", "family": "amorphous insulators on silicon, germanium and other cubic channels", "design": {"channel": "Ga2AsSb", "host": "Sr", "guest": null, "share": 0.4, "nitrogen": 0}, "what": "one periodic stack of amorphous SrO and Ga₂AsSb(001), with two interfaces", "formula": "Ga48Sr69As20O81Sb20", "method": "A stack is periodic, with two abrupt interfaces on Ga₂AsSb(001), and has no native oxide, interlayer, hydrogen or fixed charge. Both of the channel's faces end in Ga. The insulator has just enough extra anions to take the electrons of the faces' cut bonds. The channel is an unstrained, ordered cell of eight atoms, and not a random alloy. The insulator was melted and quenched between the faces by the learned potential PET-MAD, with every mass set to 25 u, under restraints that keep the channel whole, its back bonds free of anions, the anions apart and the film unpolarised. Then r²SCAN relaxed it for up to about eight steps at one k-point, with the channel's inner planes held, and lined up the two sides by the potentials at their atoms. The insulator's edges are medians over 6 cells of the glass alone, which PET-MAD quenched and r²SCAN relaxed. They are from PBE0 with 1/ε∞ of exact exchange, in one snapshot of PET-MAD's zero-point and 300 K vibrations. The channel's edges are HSE06's at r²SCAN's lattice, with the valence edge raised as spin–orbit coupling raises r²SCAN's. The code is our DFT code, but for the channel's lattice and spin–orbit shift and the glass's ε∞, which are VASP's.", "check_against_measurements": {"summary": "This method failed its check, against internal photoemission from one group on 12 channels and photoemission from seven groups on silicon. Between channels, a change in the insulator's conduction edge over the channel's valence edge was 0.68 eV off (root mean square), where 0.5 was allowed and predicting no change gives 0.70. A change of insulator was 0.69 eV off for electrons, against 0.64, and 0.87 for holes, against 0.92. Without silica, both were about twice as far off as predicting no change. Against internal photoemission, the conduction edges of insulators other than silica lay 0.5 eV too low on silicon, on average, and 0.5 eV too high on germanium. Barriers for holes were 0.7 eV too high on average, and Al₂O₃'s and HfO₂'s on silicon 0.9 to 2.3 eV too high. Nine of the alloy channels weren't compared, SiGe among them. The channel's gap, which the barrier for electrons subtracts, is unchecked, as are the density, the permittivity and the bonds.", "properties": {}}, "caveats": ["The potential feels no long-range field, and it sets where the ions near the interface end up, and so the interface's dipole. Melting eight pairs again in r²SCAN moved their mean barriers by up to 0.7 eV, and the standard errors leave that out.", "A stack has a gap if r²SCAN gives it over 0.3 eV at its one k-point. The others are averaged in, and the mean is unsound if they are the majority.", "By our own rule, a cell is partly crystallised if its cations' strongest Bragg peak is over half a perfect crystal's. Glassy ones have 0.15 to 0.4 of it, and some lie between.", "The hybrid's gaps of these glasses can miss those of real films by about 2 eV either way. Silica's is 9.9 eV against a measured 8.9 (Afanas'ev and Stesmans, 2000)."], "this_stack": {"electron_barrier_ev": 1.804, "hole_barrier_ev": 1.916, "r2scan_gap_at_one_k_point_ev": 1.278}, "mean_of_all_stacks": {"electron_barrier_ev": 1.545, "hole_barrier_ev": 2.175, "percent_with_a_gap": 100.0}, "partly_crystallised": false, "strongest_bragg_peak_of_the_cations": 0.49, "mean_atom_of_the_channel_faces": {"bonds_to_insulator_anions": 2.0, "bonds_to_insulator_cations": 0.0, "bonds_along_the_face": 0.0, "share_with_under_four_bonds": 0.0}, "largest_force_left_ev_angstrom": 0.142, "quench_ps": 14.4, "structure_from_learned_potential": {"lattice_angstrom": [[11.814, 0.0, 0.0], [0.0, 11.814, 0.0], [0.0, 0.0, 37.917]], "sites_fractional": [["Ga", 0.0286, 0.0158, 0.3938], ["Ga", 0.2164, 0.2315, 0.3944], ["Ga", 0.9831, 0.4646, 0.4007], ["Ga", 0.269, 0.7725, 0.386], ["Ga", 0.4808, 0.9768, 0.3887], ["Ga", 0.7684, 0.2776, 0.3928], ["Ga", 0.5376, 0.5084, 0.391], ["Ga", 0.7381, 0.7323, 0.3897], ["As", 0.1151, 0.3692, 0.3553], ["Sb", 0.3749, 0.133, 0.3526], ["As", 0.1281, 0.8798, 0.3506], ["Sb", 0.3808, 0.6164, 0.3519], ["As", 0.635, 0.3754, 0.3507], ["Sb", 0.8775, 0.1247, 0.3545], ["As", 0.6243, 0.87, 0.3514], ["Sb", 0.8899, 0.6199, 0.3546], ["Ga", 0.0063, 0.2474, 0.3126], ["Ga", 0.2435, 0.0039, 0.312], ["Ga", 0.0124, 0.7518, 0.3126], ["Ga", 0.2372, 0.4969, 0.3135], ["Ga", 0.5126, 0.2514, 0.3123], ["Ga", 0.7413, 0.0001, 0.3131], ["Ga", 0.509, 0.7471, 0.3115], ["Ga", 0.7478, 0.5062, 0.3125], ["As", 0.125, 0.125, 0.2726], ["Sb", 0.375, 0.375, 0.2726], ["As", 0.125, 0.625, 0.2726], ["Sb", 0.375, 0.875, 0.2726], ["As", 0.625, 0.125, 0.2726], ["Sb", 0.875, 0.375, 0.2726], ["As", 0.625, 0.625, 0.2726], ["Sb", 0.875, 0.875, 0.2726], ["Ga", 0.0087, 0.0, 0.2337], ["Ga", 0.2413, 0.25, 0.2337], ["Ga", 0.0087, 0.5, 0.2337], ["Ga", 0.2413, 0.75, 0.2337], ["Ga", 0.5087, 0.0, 0.2337], ["Ga", 0.7413, 0.25, 0.2337], ["Ga", 0.5087, 0.5, 0.2337], ["Ga", 0.7413, 0.75, 0.2337], ["As", 0.125, 0.375, 0.1947], ["Sb", 0.375, 0.125, 0.1947], ["As", 0.125, 0.875, 0.1947], ["Sb", 0.375, 0.625, 0.1947], ["As", 0.625, 0.375, 0.1947], ["Sb", 0.875, 0.125, 0.1947], ["As", 0.625, 0.875, 0.1947], ["Sb", 0.875, 0.625, 0.1947], ["Ga", 0.0087, 0.25, 0.1558], ["Ga", 0.2413, 0.0, 0.1558], ["Ga", 0.0087, 0.75, 0.1558], ["Ga", 0.2413, 0.5, 0.1558], ["Ga", 0.5087, 0.25, 0.1558], ["Ga", 0.7413, 0.0, 0.1558], ["Ga", 0.5087, 0.75, 0.1558], ["Ga", 0.7413, 0.5, 0.1558], ["As", 0.125, 0.125, 0.1168], ["Sb", 0.375, 0.375, 0.1168], ["As", 0.125, 0.625, 0.1168], ["Sb", 0.375, 0.875, 0.1168], ["As", 0.625, 0.125, 0.1168], ["Sb", 0.875, 0.375, 0.1168], ["As", 0.625, 0.625, 0.1168], ["Sb", 0.875, 0.875, 0.1168], ["Ga", 0.0058, 0.0057, 0.0775], ["Ga", 0.2396, 0.2535, 0.0756], ["Ga", 0.0078, 0.5052, 0.0788], ["Ga", 0.2406, 0.7501, 0.0783], ["Ga", 0.4993, 0.011, 0.0772], ["Ga", 0.7421, 0.2483, 0.0777], ["Ga", 0.5103, 0.5001, 0.0772], ["Ga", 0.732, 0.7593, 0.0779], ["As", 0.1263, 0.3934, 0.0382], ["Sb", 0.3714, 0.1315, 0.0322], ["As", 0.1276, 0.8816, 0.041], ["Sb", 0.38, 0.6332, 0.038], ["As", 0.6304, 0.3752, 0.039], ["Sb", 0.8785, 0.1343, 0.0358], ["As", 0.6171, 0.8936, 0.0374], ["Sb", 0.8766, 0.6393, 0.0413], ["Ga", 0.9867, 0.2982, 0.9997], ["Ga", 0.2486, 0.9765, 0.9959], ["Ga", 0.02, 0.7562, 0.0021], ["Ga", 0.223, 0.5436, 0.9982], ["Ga", 0.5322, 0.2477, 0.9952], ["Ga", 0.7179, 0.0376, 0.9968], ["Ga", 0.4729, 0.7944, 0.9992], ["Ga", 0.7717, 0.4879, 0.005], ["O", 0.9167, 0.1252, 0.8934], ["O", 0.0518, 0.9972, 0.5639], ["O", 0.4974, 0.0641, 0.8897], ["O", 0.5372, 0.0148, 0.7908], ["O", 0.7248, 0.7983, 0.7598], ["O", 0.7306, 0.3661, 0.7966], ["O", 0.0707, 0.5649, 0.563], ["O", 0.8826, 0.4011, 0.9817], ["Sr", 0.7448, 0.7663, 0.9689], ["O", 0.9807, 0.9496, 0.4348], ["Sr", 0.1805, 0.7545, 0.8384], ["Sr", 0.4635, 0.2765, 0.8917], ["O", 0.0711, 0.1969, 0.7373], ["Sr", 0.3939, 0.4185, 0.6895], ["Sr", 0.3881, 0.0206, 0.8366], ["Sr", 0.1145, 0.9762, 0.7547], ["O", 0.461, 0.2377, 0.4908], ["O", 0.6268, 0.4884, 0.703], ["Sr", 0.5341, 0.7785, 0.4398], ["Sr", 0.2726, 0.5125, 0.4331], ["Sr", 0.9963, 0.7254, 0.6813], ["O", 0.8974, 0.4482, 0.894], ["Sr", 0.2334, 0.3186, 0.8287], ["O", 0.216, 0.8831, 0.6487], ["Sr", 0.0211, 0.9635, 0.6265], ["O", 0.4842, 0.4958, 0.8966], ["O", 0.0453, 0.5307, 0.664], ["O", 0.7891, 0.7065, 0.6756], ["Sr", 0.8245, 0.2696, 0.8466], ["O", 0.4705, 0.2485, 0.7266], ["O", 0.7148, 0.5595, 0.6039], ["Sr", 0.5167, 0.6224, 0.5927], ["Sr", 0.9689, 0.9949, 0.5028], ["Sr", 0.254, 0.0988, 0.6585], ["Sr", 0.855, 0.5379, 0.5547], ["Sr", 0.9712, 0.0391, 0.9497], ["O", 0.9037, 0.35, 0.5876], ["O", 0.2756, 0.4957, 0.9557], ["Sr", 0.4427, 0.9002, 0.92], ["Sr", 0.8106, 0.2509, 0.4854], ["O", 0.9594, 0.7906, 0.9584], ["O", 0.3026, 0.0247, 0.4994], ["O", 0.4895, 0.4573, 0.4338], ["Sr", 0.2004, 0.6947, 0.6206], ["O", 0.7645, 0.7779, 0.4357], ["O", 0.6654, 0.2792, 0.8847], ["Sr", 0.037, 0.7696, 0.5544], ["Sr", 0.8573, 0.2136, 0.6325], ["O", 0.842, 0.7377, 0.5436], ["O", 0.9413, 0.5609, 0.7781], ["Sr", 0.2969, 0.8141, 0.7058], ["O", 0.3523, 0.8708, 0.9786], ["O", 0.1102, 0.8225, 0.4953], ["Sr", 0.6179, 0.0345, 0.6247], ["Sr", 0.218, 0.9385, 0.4502], ["Sr", 0.932, 0.3015, 0.7726], ["O", 0.2183, 0.5529, 0.8177], ["O", 0.8165, 0.0015, 0.6424], ["Sr", 0.5065, 0.0378, 0.4952], ["O", 0.3046, 0.5349, 0.4938], ["Sr", 0.1341, 0.4613, 0.5157], ["Sr", 0.5712, 0.2395, 0.7841], ["O", 0.6045, 0.8444, 0.5898], ["O", 0.2037, 0.3059, 0.5523], ["O", 0.0532, 0.1609, 0.6479], ["Sr", 0.746, 0.3836, 0.9308], ["O", 0.0478, 0.8804, 0.8117], ["O", 0.9978, 0.7666, 0.6189], ["Sr", 0.4941, 0.249, 0.43], ["O", 0.865, 0.3167, 0.6888], ["O", 0.8764, 0.1303, 0.8034], ["O", 0.2294, 0.1209, 0.811], ["O", 0.0014, 0.1983, 0.5017], ["O", 0.2922, 0.7805, 0.5713], ["Sr", 0.1342, 0.5668, 0.7553], ["O", 0.1241, 0.7561, 0.7346], ["Sr", 0.0352, 0.293, 0.8997], ["Sr", 0.7504, 0.0022, 0.7784], ["Sr", 0.3664, 0.284, 0.592], ["O", 0.7114, 0.5551, 0.965], ["Sr", 0.3096, 0.7354, 0.51], ["Sr", 0.6006, 0.4641, 0.8457], ["O", 0.9334, 0.9272, 0.7264], ["O", 0.64, 0.1544, 0.975], ["O", 0.2913, 0.021, 0.7209], ["Sr", 0.6564, 0.2814, 0.6956], ["Sr", 0.8047, 0.5077, 0.6625], ["O", 0.8548, 0.3864, 0.4162], ["Sr", 0.0908, 0.3392, 0.6886], ["O", 0.4424, 0.3432, 0.8213], ["Sr", 0.7492, 0.8952, 0.6976], ["O", 0.0232, 0.5314, 0.4425], ["O", 0.0578, 0.2393, 0.9614], ["O", 0.3044, 0.8506, 0.878], ["O", 0.5468, 0.0006, 0.4321], ["Sr", 0.5609, 0.6825, 0.6908], ["O", 0.7514, 0.0245, 0.4975], ["O", 0.3805, 0.0727, 0.6052], ["O", 0.2443, 0.3209, 0.8937], ["O", 0.2711, 0.3249, 0.648], ["Sr", 0.6726, 0.3687, 0.5828], ["Sr", 0.9321, 0.7741, 0.7699], ["Sr", 0.0333, 0.0673, 0.8366], ["O", 0.2562, 0.4168, 0.7356], ["O", 0.4721, 0.3225, 0.9581], ["Sr", 0.7276, 0.5445, 0.7622], ["Sr", 0.0157, 0.742, 0.4454], ["Sr", 0.0344, 0.203, 0.5623], ["Sr", 0.256, 0.9797, 0.5599], ["O", 0.7403, 0.4381, 0.5063], ["Sr", 0.1744, 0.7978, 0.9314], ["O", 0.1215, 0.6514, 0.9829], ["Sr", 0.7714, 0.5404, 0.4531], ["Sr", 0.7874, 0.766, 0.6122], ["Sr", 0.0872, 0.4299, 0.6093], ["O", 0.6509, 0.2401, 0.6305], ["O", 0.1487, 0.1013, 0.4109], ["O", 0.0267, 0.3257, 0.8328], ["O", 0.3747, 0.8727, 0.4055], ["O", 0.7663, 0.9665, 0.9566], ["Sr", 0.2733, 0.2083, 0.751], ["Sr", 0.2487, 0.2156, 0.4917], ["Sr", 0.5465, 0.7842, 0.7846], ["O", 0.6366, 0.6195, 0.4062], ["O", 0.5427, 0.7535, 0.9577], ["O", 0.7041, 0.2081, 0.4305], ["O", 0.7074, 0.1002, 0.7256], ["Sr", 0.0012, 0.5251, 0.8402], ["O", 0.1681, 0.9924, 0.9556], ["O", 0.4079, 0.6608, 0.6464], ["O", 0.2139, 0.7242, 0.4284], ["Sr", 0.6916, 0.0915, 0.9084], ["O", 0.5412, 0.9094, 0.6756], ["Sr", 0.682, 0.8459, 0.5297], ["Sr", 0.4176, 0.8656, 0.6225], ["Sr", 0.9807, 0.5811, 0.9359], ["Sr", 0.7579, 0.9962, 0.4349], ["Sr", 0.9166, 0.1137, 0.704], ["Sr", 0.4958, 0.5369, 0.9556], ["Sr", 0.2849, 0.5243, 0.8889], ["Sr", 0.3985, 0.5239, 0.7796], ["O", 0.1055, 0.6479, 0.8902], ["Sr", 0.499, 0.0383, 0.7246], ["O", 0.4281, 0.6987, 0.7412], ["O", 0.2761, 0.302, 0.4324], ["O", 0.5033, 0.81, 0.4979], ["O", 0.4906, 0.4356, 0.5685], ["Sr", 0.4876, 0.434, 0.5043], ["O", 0.5747, 0.5961, 0.8017], ["Sr", 0.2622, 0.2908, 0.9576]]}, "structure_after_r2scan": {"lattice_angstrom": [[11.814, 0.0, 0.0], [0.0, 11.814, 0.0], [0.0, 0.0, 37.917]], "sites_fractional": [["Ga", 0.025, 0.0092, 0.3929], ["Ga", 0.2166, 0.2244, 0.3937], ["Ga", 0.9856, 0.4615, 0.3982], ["Ga", 0.2657, 0.7695, 0.385], ["Ga", 0.4749, 0.9739, 0.387], ["Ga", 0.771, 0.2737, 0.3922], ["Ga", 0.53, 0.5048, 0.3874], ["Ga", 0.7332, 0.731, 0.3879], ["As", 0.1149, 0.363, 0.3541], ["Sb", 0.3726, 0.1306, 0.3509], ["As", 0.1269, 0.8782, 0.3495], ["Sb", 0.3755, 0.6146, 0.3499], ["As", 0.6347, 0.3714, 0.3493], ["Sb", 0.8766, 0.121, 0.3536], ["As", 0.6211, 0.8692, 0.3498], ["Sb", 0.8901, 0.6206, 0.3542], ["Ga", 0.0053, 0.2448, 0.312], ["Ga", 0.2415, 0.002, 0.3114], ["Ga", 0.0113, 0.7506, 0.3121], ["Ga", 0.2326, 0.492, 0.3129], ["Ga", 0.5119, 0.2506, 0.3117], ["Ga", 0.7388, 0.9987, 0.3126], ["Ga", 0.5077, 0.7455, 0.3109], ["Ga", 0.7476, 0.5053, 0.3125], ["As", 0.125, 0.125, 0.2726], ["Sb", 0.375, 0.375, 0.2726], ["As", 0.125, 0.625, 0.2726], ["Sb", 0.375, 0.875, 0.2726], ["As", 0.625, 0.125, 0.2726], ["Sb", 0.875, 0.375, 0.2726], ["As", 0.625, 0.625, 0.2726], ["Sb", 0.875, 0.875, 0.2726], ["Ga", 0.0087, 0.0, 0.2337], ["Ga", 0.2413, 0.25, 0.2337], ["Ga", 0.0087, 0.5, 0.2337], ["Ga", 0.2413, 0.75, 0.2337], ["Ga", 0.5087, 0.0, 0.2337], ["Ga", 0.7413, 0.25, 0.2337], ["Ga", 0.5087, 0.5, 0.2337], ["Ga", 0.7413, 0.75, 0.2337], ["As", 0.125, 0.375, 0.1947], ["Sb", 0.375, 0.125, 0.1947], ["As", 0.125, 0.875, 0.1947], ["Sb", 0.375, 0.625, 0.1947], ["As", 0.625, 0.375, 0.1947], ["Sb", 0.875, 0.125, 0.1947], ["As", 0.625, 0.875, 0.1947], ["Sb", 0.875, 0.625, 0.1947], ["Ga", 0.0087, 0.25, 0.1558], ["Ga", 0.2413, 0.0, 0.1558], ["Ga", 0.0087, 0.75, 0.1558], ["Ga", 0.2413, 0.5, 0.1558], ["Ga", 0.5087, 0.25, 0.1558], ["Ga", 0.7413, 0.0, 0.1558], ["Ga", 0.5087, 0.75, 0.1558], ["Ga", 0.7413, 0.5, 0.1558], ["As", 0.125, 0.125, 0.1168], ["Sb", 0.375, 0.375, 0.1168], ["As", 0.125, 0.625, 0.1168], ["Sb", 0.375, 0.875, 0.1168], ["As", 0.625, 0.125, 0.1168], ["Sb", 0.875, 0.375, 0.1168], ["As", 0.625, 0.625, 0.1168], ["Sb", 0.875, 0.875, 0.1168], ["Ga", 0.007, 0.0034, 0.0774], ["Ga", 0.2412, 0.2512, 0.0754], ["Ga", 0.0099, 0.5027, 0.0787], ["Ga", 0.2412, 0.7484, 0.0783], ["Ga", 0.4999, 0.0092, 0.077], ["Ga", 0.7426, 0.2467, 0.0776], ["Ga", 0.512, 0.4978, 0.0771], ["Ga", 0.7317, 0.759, 0.078], ["As", 0.1265, 0.3877, 0.0382], ["Sb", 0.3689, 0.1248, 0.0321], ["As", 0.1241, 0.8744, 0.0409], ["Sb", 0.3787, 0.6278, 0.0383], ["As", 0.6289, 0.3706, 0.0386], ["Sb", 0.8775, 0.1289, 0.036], ["As", 0.6163, 0.8885, 0.0376], ["Sb", 0.8731, 0.6334, 0.0418], ["Ga", 0.9872, 0.289, 0.9996], ["Ga", 0.2466, 0.9654, 0.9958], ["Ga", 0.0166, 0.7459, 0.0019], ["Ga", 0.2231, 0.5357, 0.998], ["Ga", 0.5304, 0.2392, 0.995], ["Ga", 0.7175, 0.0289, 0.997], ["Ga", 0.4742, 0.7855, 0.9992], ["Ga", 0.7718, 0.4813, 0.004], ["O", 0.9115, 0.1032, 0.8926], ["O", 0.0354, 0.9749, 0.5611], ["O", 0.4946, 0.0469, 0.8891], ["O", 0.5322, 0.9863, 0.7914], ["O", 0.7167, 0.7708, 0.7584], ["O", 0.7242, 0.3408, 0.796], ["O", 0.0245, 0.5376, 0.5497], ["O", 0.8852, 0.3947, 0.9823], ["Sr", 0.7439, 0.7553, 0.9671], ["O", 0.9778, 0.9356, 0.4325], ["Sr", 0.1708, 0.7347, 0.8388], ["Sr", 0.4595, 0.2602, 0.8912], ["O", 0.0625, 0.1692, 0.7348], ["Sr", 0.3916, 0.3785, 0.694], ["Sr", 0.3818, 0.9975, 0.8366], ["Sr", 0.1075, 0.9362, 0.7507], ["O", 0.458, 0.2211, 0.4903], ["O", 0.616, 0.4594, 0.7034], ["Sr", 0.5281, 0.7735, 0.4371], ["Sr", 0.2669, 0.5042, 0.4309], ["Sr", 0.9858, 0.6954, 0.6789], ["O", 0.8983, 0.4227, 0.8946], ["Sr", 0.2315, 0.2986, 0.8276], ["O", 0.2025, 0.8573, 0.6474], ["Sr", 0.0085, 0.9352, 0.6238], ["O", 0.48, 0.4815, 0.8956], ["O", 0.0224, 0.4998, 0.6587], ["O", 0.7791, 0.6776, 0.6744], ["Sr", 0.8211, 0.2467, 0.8459], ["O", 0.4655, 0.2166, 0.7294], ["O", 0.6955, 0.5367, 0.6036], ["Sr", 0.4985, 0.6007, 0.5933], ["Sr", 0.9511, 0.9736, 0.5012], ["Sr", 0.2401, 0.0692, 0.6586], ["Sr", 0.8167, 0.5198, 0.5492], ["Sr", 0.969, 0.0209, 0.9493], ["O", 0.8745, 0.3228, 0.5845], ["O", 0.2742, 0.4881, 0.9553], ["Sr", 0.4339, 0.8869, 0.9202], ["Sr", 0.7724, 0.2227, 0.493], ["O", 0.959, 0.7827, 0.9581], ["O", 0.2903, 0.0143, 0.4984], ["O", 0.5053, 0.4499, 0.4322], ["Sr", 0.194, 0.6749, 0.621], ["O", 0.7481, 0.7843, 0.4329], ["O", 0.6635, 0.2618, 0.8851], ["Sr", 0.0178, 0.7419, 0.5512], ["Sr", 0.8454, 0.185, 0.6314], ["O", 0.8188, 0.7217, 0.5435], ["O", 0.9357, 0.5327, 0.7782], ["Sr", 0.2943, 0.7821, 0.7032], ["O", 0.353, 0.8624, 0.9798], ["O", 0.0987, 0.8065, 0.4935], ["Sr", 0.6093, 0.0067, 0.6271], ["Sr", 0.205, 0.9277, 0.4496], ["Sr", 0.9271, 0.2784, 0.771], ["O", 0.2116, 0.5328, 0.8192], ["O", 0.8063, 0.9712, 0.6408], ["Sr", 0.4945, 0.0197, 0.4934], ["O", 0.2915, 0.5138, 0.4918], ["Sr", 0.1088, 0.4358, 0.5058], ["Sr", 0.5639, 0.2122, 0.7866], ["O", 0.59, 0.8223, 0.5896], ["O", 0.1825, 0.2908, 0.5494], ["O", 0.0396, 0.1317, 0.6456], ["Sr", 0.7472, 0.3599, 0.932], ["O", 0.0394, 0.855, 0.8086], ["O", 0.9891, 0.7348, 0.6155], ["Sr", 0.4935, 0.2389, 0.4293], ["O", 0.8551, 0.2872, 0.6877], ["O", 0.8672, 0.1084, 0.8017], ["O", 0.2255, 0.0998, 0.8109], ["O", 0.9655, 0.1753, 0.5016], ["O", 0.2782, 0.7528, 0.5696], ["Sr", 0.1307, 0.5405, 0.7565], ["O", 0.1169, 0.7239, 0.7312], ["Sr", 0.0354, 0.2676, 0.898], ["Sr", 0.7443, 0.975, 0.7776], ["Sr", 0.3393, 0.2613, 0.5936], ["O", 0.714, 0.5425, 0.9629], ["Sr", 0.2959, 0.7132, 0.5077], ["Sr", 0.6005, 0.443, 0.8464], ["O", 0.9257, 0.8949, 0.724], ["O", 0.642, 0.1482, 0.9756], ["O", 0.2843, 0.9886, 0.7198], ["Sr", 0.6511, 0.2506, 0.6975], ["Sr", 0.7916, 0.4788, 0.6621], ["O", 0.8534, 0.3913, 0.4114], ["Sr", 0.0795, 0.3102, 0.6836], ["O", 0.4411, 0.3222, 0.8239], ["Sr", 0.7399, 0.8654, 0.6971], ["O", 0.0496, 0.5116, 0.439], ["O", 0.0551, 0.2296, 0.961], ["O", 0.297, 0.8308, 0.8781], ["O", 0.5408, 0.0043, 0.4299], ["Sr", 0.5512, 0.6538, 0.6902], ["O", 0.7279, 0.0109, 0.4965], ["O", 0.3573, 0.0491, 0.6027], ["O", 0.2416, 0.3074, 0.8934], ["O", 0.2687, 0.2842, 0.6534], ["Sr", 0.6505, 0.3437, 0.5866], ["Sr", 0.9216, 0.7433, 0.768], ["Sr", 0.0281, 0.0459, 0.8328], ["O", 0.2553, 0.3891, 0.7408], ["O", 0.4703, 0.3117, 0.9577], ["Sr", 0.7193, 0.5169, 0.7617], ["Sr", 0.0091, 0.7236, 0.4434], ["Sr", 0.0177, 0.181, 0.5603], ["Sr", 0.2397, 0.9545, 0.5572], ["O", 0.6964, 0.4198, 0.5057], ["Sr", 0.1681, 0.7802, 0.9316], ["O", 0.1177, 0.6403, 0.9833], ["Sr", 0.7144, 0.4945, 0.4479], ["Sr", 0.774, 0.7399, 0.6111], ["Sr", 0.0454, 0.4267, 0.6002], ["O", 0.6404, 0.2111, 0.6332], ["O", 0.1428, 0.0972, 0.4101], ["O", 0.0232, 0.3005, 0.8318], ["O", 0.3694, 0.8711, 0.4042], ["O", 0.7644, 0.9561, 0.9572], ["Sr", 0.2611, 0.1767, 0.7501], ["Sr", 0.2526, 0.2063, 0.4914], ["Sr", 0.5399, 0.759, 0.7845], ["O", 0.6267, 0.6203, 0.401], ["O", 0.5412, 0.7426, 0.9577], ["O", 0.7036, 0.2163, 0.4314], ["O", 0.7009, 0.0659, 0.724], ["Sr", 0.9971, 0.4996, 0.8402], ["O", 0.1677, 0.9779, 0.9551], ["O", 0.393, 0.6486, 0.6465], ["O", 0.2099, 0.718, 0.4268], ["Sr", 0.6881, 0.0741, 0.9082], ["O", 0.5301, 0.8828, 0.675], ["Sr", 0.6619, 0.8309, 0.5297], ["Sr", 0.4047, 0.8477, 0.6211], ["Sr", 0.977, 0.5583, 0.9367], ["Sr", 0.7509, 0.9935, 0.4334], ["Sr", 0.9088, 0.0844, 0.703], ["Sr", 0.4958, 0.5253, 0.9541], ["Sr", 0.2818, 0.5101, 0.8877], ["Sr", 0.3946, 0.4995, 0.7811], ["O", 0.0977, 0.6298, 0.8906], ["Sr", 0.4908, 0.0086, 0.7256], ["O", 0.422, 0.6713, 0.7412], ["O", 0.2793, 0.2931, 0.4316], ["O", 0.4866, 0.7971, 0.4953], ["O", 0.4688, 0.4113, 0.5711], ["Sr", 0.4743, 0.4163, 0.5072], ["O", 0.572, 0.5725, 0.8019], ["Sr", 0.2597, 0.2836, 0.9571]]}, "definitions": "The barrier for holes is the channel's valence edge less the insulator's, and that for electrons is the insulator's conduction edge less the channel's. By our own rule, the glass's valence edge passes over one filled level for every 20 anions, which in oxides usually puts it 0.2 to 0.7 eV under the highest, and with nitrogen can put it further. Its conduction edge passes over up to as many empty levels that are spread over fewer than ten atoms.", "run_times": ["r²SCAN and HSE06 on the channel's crystal in our DFT code (8 atoms): 91 s on 16 vCPUs (AMD EPYC).", "melt, quench and vibrations of the glass with PET-MAD, 6 runs (100 atoms): 852 to 1,405 s each on 4 vCPUs (AMD EPYC, Intel Xeon).", "r²SCAN relaxation of the glass in our DFT code, 6 runs (100 atoms): 129 to 1,080 s each on 16 vCPUs (AMD EPYC, Intel Xeon).", "levels of the glass in our DFT code, once with HSE06 and twice with dielectric-dependent PBE0, 6 runs (100 atoms): 289 to 394 s each on 16 vCPUs (AMD EPYC, Intel Xeon).", "melt and quench of the insulator on the channel with PET-MAD, 10 runs (238 atoms): 481 to 1,555 s each on 16 vCPUs (AMD EPYC, Intel Xeon).", "r²SCAN relaxation of the stack in our DFT code, 10 runs (238 atoms): 378 to 1,192 s each on 16 vCPUs (AMD EPYC, Intel Xeon)."]}